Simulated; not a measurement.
{"formula": "CsYFeCl6", "space_group": "C2", "property": "effective masses", "method": {"name": "r²SCAN+U+rVV10 without spin–orbit coupling or phonons, as the bare bands' conductivity masses, averaged over each edge's carriers at 300 K", "program": "The DFT code and BoltzTraP2 26.3.1"}, "notes": ["A carrier's mass is the harmonic mean over directions.", "The distance to the next band is the least at one k-point, among the states within 0.1 eV of the edge.", "A density-of-states mass is that of one band with both spins which would hold as many carriers.", "The moments are held in their order, which a real crystal may have lost at 300 K. Another order, even of nearly the same energy, can halve or double a heavy mass.", "Values are capped at 50 mₑ. A heavier mass is only rough, and the interpolation's noise can make it far too light.", "These masses can depend strongly on the U, and with the same U two codes differed by a quarter in one of our tests. Real carriers in such a crystal may hop as small polarons, which are left out.", "Coordinates of k are in the reciprocal axes of the conventional cell.", "The remaining notes are on the crystal's structure and ground state.", "The crystal's structure is within 0.1 Å of space group P312.", "In our tests on five chlorides and bromides, the gap in r²SCAN with a U was up to 1.5 eV too narrow.", "r²SCAN+U+rVV10 can choose the wrong magnetic order, or give one to a crystal that really has none.", "With a U, an order of the d orbitals can distort a crystal far more than it really does."], "caution": "Some of these results are doubtful; see the notes after them.", "values": {"electron_mass_mₑ": 26, "electron_masses_by_direction_mₑ": {"at 7° from the normal to the bc plane": 11, "at 7° from c": "over 50", "along b": "over 50"}, "electron_density_of_states_mass_mₑ": 10, "effective_density_of_conduction_states_at_300_K_per_cm3": 8.1e+20, "conduction_bottom_at": "near k = (0.47, 0.11, −0.44)", "distance_to_the_next_conduction_band_of_its_spin_eV": 0.18, "distance_to_the_conduction_bottom_of_the_other_spin_eV": 1.0, "hole_mass_mₑ": 37, "hole_masses_by_direction_mₑ": {"along a": 14, "along c": "over 50", "along b": "over 50"}, "hole_density_of_states_mass_mₑ": 13, "effective_density_of_valence_states_at_300_K_per_cm3": 1.2e+21, "valence_top_at": "near k = (0.47, 0.11, −0.44)", "distance_to_the_next_valence_band_of_its_spin_eV": 1.37, "distance_to_the_valence_top_of_the_other_spin_eV": 0.83}, "structure": {"cell": {"a": 6.659, "b": 11.499, "c": 7.714, "beta": 90.46}, "sites": [["Cs", "2a", 0, 0, 0], ["Y", "2b", 0, 0.3319, 0.5], ["Fe", "2b", 0, 0.6678, 0.5], ["Cl", "4c", 0.1311, 0.509, 0.6881], ["Cl", "4c", 0.1723, 0.8131, 0.6883], ["Cl", "4c", 0.1978, 0.1835, 0.6952]], "relaxed_in": "r²SCAN+U+rVV10 (U = 2.5 eV on Fe)", "starting_structure": "a calculated one from the Alexandria database"}, "ground_state": {"method": "r²SCAN+U+rVV10", "program": "dft", "energy_above_hull_meV_per_atom": 50, "magnetic_order": "ferromagnetic", "kind_of_order_is_decided_in_this_method": false}, "notes_on_the_results": {"notes": ["Electrons, whose edge lies at a point near k = (0.47, 0.11, −0.44): 10.8 mₑ at 7° from the normal to the bc plane, 52 at 7° from c and 230 along b, with a harmonic mean of 25.7. Their density-of-states mass, that of one band with both spins which would hold as many carriers as all their valleys do, is 10.2 mₑ. At the edge's own wavevector, the next band of its spin lies 0.22 eV higher. Among the states within 0.1 eV of the edge, that vertical distance falls to about 0.18 eV. The other spin's edge lies about 1.00 eV higher.", "Holes, whose edge lies at a point near k = (0.47, 0.11, −0.44): 13.9 mₑ along a, 140 along c and 290 along b, with a harmonic mean of 36.5. Their density-of-states mass, that of one band with both spins which would hold as many carriers as all their valleys do, is 12.9 mₑ. At the edge's own wavevector, the next band of its spin lies 1.56 eV lower. Among the states within 0.1 eV of the edge, that vertical distance falls to about 1.37 eV. The other spin's edge lies about 0.83 eV lower.", "The remaining notes are on the crystal's structure and ground state.", "The crystal's relaxation began in space group P312 with 9 atoms in the primitive cell, and didn't keep that symmetry.", "The magnetic order is undecided, since the lowest states are too close to rank with confidence.", "The gap depends on the order: in r²SCAN+U+rVV10 and on the same k-points, another state, with opposed spins and no net moment, has a gap that is 0.06 eV wider."], "on_the_method": {"known_error": "We have no test on magnets or on bands as narrow as its electrons' and holes', whose masses depend strongly on the functional and the U, and whose real carriers often hop as small polarons."}}, "run_times": {"this_property": ["r²SCAN+U+rVV10 single point with band energies, 5 runs (9 atoms, 180 k-points, spin-polarised): from 22 s (bands at 55 k-points) to 65 s (bands at 320 k-points) on 16 vCPUs (Intel Xeon), summing to 3.6 min.", "BoltzTraP2, band interpolation and Boltzmann transport (9 atoms, 3 bands, 144 irreducible k-points): 3 s on 4 vCPUs (Intel Xeon).", "Together these used 59 vCPU-minutes."]}}